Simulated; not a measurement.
{"formula": "Sr3Ga4O9", "space_group": "P-1", "property": "core-level binding energy in X-ray photoemission", "of": {"line": "Ga 2p3/2"}, "method": {"name": "HSE06 without the valence electrons' spin–orbit coupling, with a core electron taken out of one atom in a supercell of 64 atoms, and the valence electrons relaxed (ΔSCF)", "program": "dft", "known_error": "In our tests without moments, this calculation in HSE06 put 15 measured lines of elements past Ti too low by 0.4 to 2.8 eV, so only differences between one element's crystals should be set against measurements."}, "notes": ["The hole leaves the supercell charged. The DFT code adds 0.65 eV for its periodic images, with the electrons' permittivity of 3.1 to 3.2 that it gives in r²SCAN.", "Counted from the valence band's top, an energy tells as much of that top as of the atom's charge, and a spectrum that is counted from the Fermi level would lie higher.", "The sites of Ga are numbered as the structure lists them, and a value without a site is the mean over its atoms.", "The energies are the calculation's own, with no measured line to set their scale. In the supercell, the DFT code's search for a lower state of the electrons was off. Satellites, vibrations and surfaces are left out.", "The remaining notes are on the crystal's structure and ground state.", "The gap in r²SCAN is typically 20 to 30% too narrow, by our tests."], "structure": {"cell": {"a": 6.752, "b": 8.037, "c": 9.721, "alpha": 85.1, "beta": 72.56, "gamma": 74.36}, "sites": [["Sr", "2i", 0.0587, 0.0521, 0.1889], ["Sr", "2i", 0.1855, 0.5684, 0.177], ["Sr", "2i", 0.3132, 0.2148, 0.4605], ["Ga", "2i", 0.2511, 0.7496, 0.4434], ["Ga", "2i", 0.3355, 0.5515, 0.7336], ["Ga", "2i", 0.3906, 0.1709, 0.8006], ["Ga", "2i", 0.4388, 0.8055, 0.919], ["O", "2i", 0.0195, 0.8168, 0.3761], ["O", "2i", 0.206, 0.3734, 0.7632], ["O", "2i", 0.2171, 0.7409, 0.6383], ["O", "2i", 0.2425, 0.0155, 0.8984], ["O", "2i", 0.292, 0.2423, 0.2027], ["O", "2i", 0.3016, 0.6359, 0.9123], ["O", "2i", 0.377, 0.5223, 0.371], ["O", "2i", 0.4104, 0.801, 0.1143], ["O", "2i", 0.4368, 0.8973, 0.3849]], "relaxed_in": "r²SCAN", "starting_structure": "a calculated one from the Materials Project"}, "values": {"binding_energy_from_the_valence_band_top_eV": 1111.67, "binding_energy_from_the_valence_band_top_by_site_eV": {"Ga1": 1111.54, "Ga2": 1111.69, "Ga3": 1111.83, "Ga4": 1111.61}, "counted_from": "the valence band's top"}, "ground_state": {"method": "r²SCAN", "program": "dft", "energy_above_hull_meV_per_atom": 0, "magnetic_order": "none"}, "notes_on_the_results": {"notes": ["The same calculation in plain r²SCAN gives a mean of 1117.85 eV. Part of that difference is the core's own, and alike in all of the element's crystals."]}, "run_times": {"this_property": ["HSE06 single point (32 atoms, 12 k-points): 48 s on 16 vCPUs (AMD EPYC).", "r²SCAN DFPT permittivity and Born charges with their ground state (32 atoms, 24 k-points, further k-points of its own for the field's response): 49 s on 16 vCPUs (AMD EPYC).", "pydefect, image-charge correction: 2 s on 4 vCPUs (Intel Xeon).", "HSE06 ΔSCF core-level binding energy from a ground state and a spin-polarised core-hole run, 4 runs (64 atoms, 6 k-points): 17 to 19 min each on 32 vCPUs (AMD EPYC), summing to 72 min.", "r²SCAN single point (32 atoms, 12 k-points): 17 s on 4 vCPUs (AMD EPYC).", "r²SCAN ΔSCF core-level binding energy from a ground state and a spin-polarised core-hole run, 4 runs (64 atoms, 6 k-points): 57 to 90 s each on 16 vCPUs (AMD EPYC), summing to 4.8 min.", "Together these used 40 vCPU-hours."]}}